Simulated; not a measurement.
{"formula": "CuZnIn2", "space_group": "Amm2", "property": "plasma frequency and Fermi velocity", "method": {"name": "r²SCAN", "program": "The DFT code and BoltzTraP2 26.3.1", "known_error": "In our tests on 28 metals, its plasma frequencies missed the measured ones by 13% in the median and were mostly too high, most of all in the magnets Fe and FeSn, at 1.7 and 2.6 times the measured."}, "notes": ["BoltzTraP2 interpolated the bands from 1984 irreducible k-points. The sums over the Fermi surface are at 300 K, without spin–orbit coupling. The plasma frequency is Drude's, unscreened. All electrons are taken to have one mean free path λ, which isn't calculated. Correlations that make electrons heavier are left out."], "structure": {"cell": {"a": 4.148, "b": 3.736, "c": 9.734}, "sites": [["Cu", "2a", 0, 0, 0], ["Zn", "2b", 0.5, 0, 0.144], ["In", "2a", 0, 0, 0.7224], ["In", "2b", 0.5, 0, 0.4251]], "relaxed_in": "r²SCAN", "starting_structure": "a calculated one from the Alexandria database"}, "values": {"plasma_frequency_eV": 8.75, "rms_fermi_velocity_1e5_m_per_s": 13.8, "resistivity_times_mean_free_path_1e-16_ohm_m2": 9.1, "lowest_plasma_frequency_eV": 7.91, "highest_plasma_frequency_eV": 9.49, "resistivity_times_mean_free_path_along_best_axis_1e-16_ohm_m2": 7.8, "resistivity_times_mean_free_path_along_worst_axis_1e-16_ohm_m2": 11.1}, "ground_state": {"method": "r²SCAN", "program": "dft", "energy_above_hull_meV_per_atom": 99, "magnetic_order": "none"}, "notes_on_the_results": {"notes": ["The plasma frequency is 9.49 eV along b, 8.77 along a and 7.91 along c, with a root mean square of 8.75. On their own k-mesh, these sums have 0.29 states per eV and atom at the Fermi level.", "The resistivity times λ is 7.80 × 10⁻¹⁶ Ω m² along b, 8.97 along a and 11.1 along c, with a harmonic mean of 9.10.", "The remaining notes are on the crystal's structure and ground state.", "The crystal's relaxation began in space group Pm with 4 atoms in the primitive cell, and ended within 0.03 Å of the higher symmetry of space group Amm2."]}, "run_times": {"this_property": ["r²SCAN single point with band energies, 3 runs (4 atoms, 576 k-points): from 25 s (bands at 288 k-points) to 56 s (bands at 320 k-points) on 4 vCPUs, summing to 2.0 min.", "r²SCAN single point with band energies, 2 runs (4 atoms, 576 k-points): 12 s (bands at 747 k-points) and 15 s (bands at 1,984 k-points) on 16 vCPUs (AMD EPYC).", "BoltzTraP2, band interpolation and Boltzmann transport, 3 runs (4 atoms, 5 bands): from 8 s (288 irreducible k-points) to 26 s (1,984 irreducible k-points) on 4 vCPUs (AMD EPYC), summing to 43 s.", "Together these used 18 vCPU-minutes."]}}